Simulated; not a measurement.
{"material": "amorphous Ge₂₇Si₁₈Se₅₅", "family": "chalcogenide glasses", "design": {"Ge": 27, "As": 0, "Sb": 0, "Si": 18, "Ga": 0, "chalcogens": {"Se": 100}}, "nominal_atomic_percent": {"Ge": 27, "Si": 18, "Se": 55.0}, "method": "A learned potential (a NEP fitted to r²SCAN-D3) cooled 16 melts of about 400 atoms from 1400 K at 0.5 K/ps in LAMMPS. The melts were cooled under 0.1 GPa, which was then released. The densities and neighbours are the potential's, at 300 K, over the 16 that stayed amorphous. The mean coordination counts an atom's neighbours, which lie within 1.18 times the sum of the covalent radii. The neighbours are counted in the same way. The rest are means over small cells, which the potential quenched faster. r²SCAN-D3 in the DFT code relaxed the atoms without spin, in a cell whose volume the potential had set, and HSE06 was run on the result. A gap lies between a cell's highest filled and lowest empty levels at Γ. The gap without tail states leaves about four orbitals per hundred atoms out of each band. The formation energy is from the elements' crystals, with no correction. The quench is many orders of magnitude faster than any real melt's, and the glass has no hydrogen or pores, so a deposited film may be denser or lighter. This composition may crystallise or unmix when it is really melted. In tests r²SCAN-D3 lowered the potential's resting cells by 20 to 75 meV/atom, so the potential's structures are approximate.", "check_against_measurements": {"summary": "This method's density was compared with 44 bulk chalcogenide glasses. It was 5% low on average and 12% low at worst, and a change between any two was off by 4.4% (root mean square). Between like glasses of one series it did no better than keeping the volume of an atom constant. The error follows the composition, for a reason that is unchecked. Ge–As–Se glasses with at most 25% Ge and at least 60% Se were 6 to 10% too light and GeS₂ 12%, while selenides with 33 to 40% Ge were within 2%, glasses with Ga within about 3%, and tellurides 0 to 5% too light. The number density is the same quantity over the known mean mass, so it has the same errors. No deposited film was compared, and nor was any gap, formation energy or coordination number.", "properties": {"density": {"bar": "met", "least_change_taken_as_resolved": "13%"}, "number density": {"bar": "met", "least_change_taken_as_resolved": "13%"}}}, "density_g_per_cm3": {"mean": 3.898, "standard_error": 0.013}, "atoms_per_nm3": {"mean": 34.473, "standard_error": 0.117}, "mean_coordination": {"mean": 2.895, "standard_error": 0.005}, "formation_energy_ev_per_atom": {"mean": -0.218, "standard_error": 0.004}, "r2scan_gap_ev": {"mean": 0.908, "standard_error": 0.088}, "r2scan_gap_without_tail_states_ev": {"mean": 1.734, "standard_error": 0.046}, "hse06_gap_ev": {"mean": 1.238, "standard_error": 0.103}, "hse06_gap_without_tail_states_ev": {"mean": 2.15, "standard_error": 0.049}, "each_glass_density_g_per_cm3": [3.834, 3.915, 3.935, 3.812, 3.882, 3.879, 3.851, 3.939, 3.934, 3.96, 3.827, 3.86, 3.904, 3.907, 4.008, 3.924], "neighbours": {"Ge": {"Ge": {"number": 1.365, "distance_angstrom": 2.546}, "Si": {"number": 0.112, "distance_angstrom": 2.439}, "Se": {"number": 2.066, "distance_angstrom": 2.517}}, "Si": {"Ge": {"number": 0.168, "distance_angstrom": 2.439}, "Si": {"number": 0.16, "distance_angstrom": 2.35}, "Se": {"number": 3.672, "distance_angstrom": 2.297}}, "Se": {"Ge": {"number": 1.014, "distance_angstrom": 2.517}, "Si": {"number": 1.202, "distance_angstrom": 2.297}}}, "small_cells": {"asked": 6, "relaxed": 6, "with_hse06": 6, "whose_relaxation_ended_early": 0, "with_crystalline_order": 0}, "run_times": ["a learned potential's quench at 0.5 K/ps in LAMMPS, 4 melts to a run, 4 runs (400 atoms): 4,458 to 8,470 s each on 4 vCPUs (AMD EPYC, Intel Xeon).", "a learned potential's quench of 6 small cells in LAMMPS (78 atoms): 211 s on 4 vCPUs (AMD EPYC).", "r²SCAN-D3 relaxation, 6 runs (78 to 82 atoms): 136 to 207 s each on 16 vCPUs (AMD EPYC, Intel Xeon).", "r²SCAN-D3 single point, 6 runs (78 to 82 atoms): 12 to 34 s each on 16 vCPUs (AMD EPYC, Intel Xeon).", "HSE06 single point, 6 runs (78 to 82 atoms): 24 to 94 s each on 16 vCPUs (AMD EPYC, Intel Xeon)."]}